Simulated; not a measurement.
{"formula": "ZrAgSn2", "space_group": "P4/nmm", "property": "phonon-limited electrical resistivity", "method": {"name": "Harmonic phonons and their coupling to the electrons by linear response in PBEsol, with spin–orbit coupling, and then the Boltzmann equation, whose result our own script scales to the converged plasma energy", "program": "dft", "known_error": "In our tests on 16 heavy metals it gave 0.6 to 1.3 times the measured resistivities, and typically 0.85 times."}, "notes": ["The mesh of phonons stands for a supercell 12 Å wide. The electrons' smearing of 0.4 eV, with which the phonons were calculated, can hide a weak charge-density wave. For the sums over the Fermi surface, the phonons and their coupling were interpolated onto a much denser mesh.", "The resistivity that is given without an axis is the inverse of the conductivity's mean over directions, the mean free path is a mean too, and the plasma energy a root mean square.", "In our tests on 19 superconductors, which were without spin–orbit coupling, λ in PBEsol missed the value inferred from experiment by a factor of 1.4 on average.", "It's in PBEsol since we don't run r²SCAN's linear response with spin–orbit coupling."], "caution": "Some of these results are doubtful; see the notes after them.", "values": {"resistivity_300K_microohm_cm": 30, "resistivity_by_axis_300K_microohm_cm": {"a": 26, "c": 41}, "resistivity_rise_300K_percent_per_K": 0.35, "resistivity_77K_microohm_cm": 5.1, "resistivity_of_8nm_wire_along_best_of_three_axes_300K_microohm_cm": 47, "current_weighted_mean_free_path_300K_nm": 6.6, "drude_lifetime_300K_fs": 11, "electronic_thermal_conductivity_by_wiedemann_franz_300K_W_per_m_K": 25, "plasma_energy_eV": 3.9, "plasma_energy_by_axis_eV": {"a": 4.1, "c": 3.4}, "root_mean_square_fermi_speed_1e6_m_per_s": 0.49, "states_of_both_spins_at_fermi_level_per_eV_per_atom": 0.5, "electron_phonon_coupling_lambda": 0.39, "transport_electron_phonon_coupling": 0.39, "phonon_energy_below_which_half_of_the_transport_coupling_lies_meV": 16, "phonon_energy_below_which_half_of_the_resistivity_at_77K_lies_meV": 13}, "structure": {"origin_choice": 2, "cell": {"a": 4.176, "c": 9.896}, "sites": [["Zr", "2c", 0.25, 0.25, 0.2659], ["Ag", "2a", 0.75, 0.25, 0], ["Sn", "2b", 0.75, 0.25, 0.5], ["Sn", "2c", 0.25, 0.25, 0.8031]], "relaxed_in": "r²SCAN", "starting_structure": "a calculated one from the Open Quantum Materials Database"}, "ground_state": {"method": "r²SCAN", "program": "dft", "energy_above_hull_meV_per_atom": 18, "magnetic_order": "none"}, "notes_on_the_results": {"notes": ["The values aren't for the structure given, but for the one to which it relaxes again in PBEsol without spin–orbit coupling, where its volume is 3.1% smaller.", "The density of states is averaged over much less than 0.1 eV, and a mean over that range differs from it.", "In μΩ cm, the resistivity is 1207 times the transport coupling, λ_tr, over the square of the plasma energy in eV, times 0.97 for how fully 300 K excites the phonons, and times 0.98 for the rest: the current favours the states that scatter least, and the bands change within kT of the Fermi level. The rise with temperature and the value at 77 K are by Ziman's formula, which at 77 K lay 10 to 80% above the full Boltzmann equation in our tests.", "The wire is a square one along a, the best of three directions at right angles, whose walls scatter every electron diffusely. Wires in other directions may differ: in our two tests on cubic metals, they gave up to 7% more in NiAl, and about twice as much in ReO₃.", "The mean free path isn't scaled to the converged plasma energy, and its convergence with the mesh for the Fermi surface wasn't checked. With an eighth of the points on the mesh for the Fermi surface, the resistivity comes out within 1%, and the wire's differs by under 1%. The full mesh's density of states is within 3% of the converged one. The phonons' own mesh wasn't refined. At q = (0, 0, 0.5), q = (0.5, 0, 0.5) and q = (0.5, 0.5, 0.5) in the reciprocal axes of the cell that is given, where a distortion would double the primitive cell, the phonons are merely interpolated, so an instability there could be missed."]}, "run_times": {"this_property": ["PBEsol single point, 2 runs (8 atoms): 5 s (64 k-points) and 19 s (576 k-points) on 4 vCPUs (Intel Xeon).", "PBEsol relaxation (8 atoms, 256 k-points, 6 steps): 21 s on 4 vCPUs (Intel Xeon).", "PBEsol+SOC DFPT electron–phonon coupling with its ground state, Boltzmann resistivity and Eliashberg equations (8 atoms, 216 k-points, 8-point q-mesh, 4,096-point fine k- and q-mesh): 69 min on 60 vCPUs (Intel Xeon).", "Together these used 69 vCPU-hours."]}}